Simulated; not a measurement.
{"material": "amorphous Ti₂Y₂O₇ on GaN", "family": "amorphous insulators on GaN and silicon carbide", "design": {"channel": "GaN", "host": "Y", "guest": "Ti", "share": 0.5, "nitrogen": 0}, "what": "one periodic stack of amorphous Ti₂Y₂O₇ and GaN(0001), with two interfaces", "formula": "Ga120Ti20Y20H18N120O79", "method": "Quenched from the melt with the learned potential PET-MAD, and partly relaxed in r²SCAN with the channel's inner planes held. The barriers use this stack's line-up, HSE06 edges for the channel, and dielectric-dependent PBE0 edges for the vibrating glass. The channel is two mirrored halves, whose backs are capped with hydrogen and face each other across a gap.", "check_against_measurements": {"summary": "Barriers for holes were compared with 18 photoemission values from three groups, mostly of simple oxides on GaN. A change of insulator within one group's values was 0.63 eV off, against 1.03 eV for predicting no change, but among the metal oxides alone it was hardly better than predicting no change. Barriers for electrons failed the same check (1.6 eV off, no better than no change), and oxynitrides, the interface's own dipole and the other properties are unchecked.", "properties": {"barrier for holes": {"bar": "missed, with an error in a change of 0.63 eV, where 0.5 was allowed and predicting no change gives 1.03", "least_change_taken_as_resolved": "0.65 eV"}}, "failed": {"barrier for electrons": "an error in a change of 1.63 eV, against a bar of 0.50 and 1.60 for predicting no change"}}, "known_limit": "Against 12 measured cases on GaN and SiC, ten of this method's conduction edges were within about 0.8 eV, as often high as low. MgO's was about 3 eV too low, and that of an oxide of Al and Ti 1.5 eV too high. So a change in the barrier for electrons between insulators was no better than predicting none.", "caveats": ["By our own rule, a cell is partly crystallised if its cations' strongest Bragg peak is over half a perfect crystal's. Glassy ones have 0.15 to 0.4 of it, and some lie between.", "The hybrid's gaps of these glasses can miss those of real films by about 2 eV either way. Silica's is 9.9 eV against a measured 8.9 (Afanas'ev and Stesmans, 2000), and MgO's barriers on GaN are 2.3 eV for holes and 0.1 for electrons, against a measured 1.2 and 2.8 (Supardan and colleagues, 2019)."], "against_photoemission": "This very pair wasn't compared. In the check's TiO₂ on GaN, the insulator's conduction edge over the channel's valence edge is 0.53 eV above one group's measured value, and the barrier for holes is 0.34 eV above one group's measured value. This design may miss by another amount.", "quench_ps": 13.8, "partly_crystallised": false, "strongest_bragg_peak_of_the_cations": 0.252, "barriers_ev": {"electrons": 1.198, "holes": 0.87}, "r2scan_gap_at_one_k_point_ev": 2.165, "largest_force_left_ev_angstrom": 0.093, "structure_from_learned_potential": {"lattice_angstrom": [[9.567, 5.524, 0.0], [-9.567, 5.524, 0.0], [0.0, 0.0, 45.804]], "sites_fractional": [["Ga", 0.9983, 0.5069, 0.6137], ["Ga", 0.1687, 0.8404, 0.6137], ["Ga", 0.002, 0.0043, 0.6114], ["Ga", 0.1728, 0.3406, 0.6088], ["Ga", 0.3335, 0.6749, 0.6107], ["Ga", 0.3328, 0.1702, 0.6133], ["Ga", 0.5006, 0.5082, 0.6137], ["Ga", 0.6666, 0.8413, 0.6155], ["Ga", 0.4994, 0.0092, 0.6135], ["Ga", 0.6678, 0.3413, 0.6139], ["Ga", 0.8335, 0.6752, 0.6102], ["Ga", 0.8398, 0.1727, 0.6146], ["N", 0.1645, 0.6722, 0.5989], ["N", 0.333, 0.0044, 0.5983], ["N", 0.1687, 0.1701, 0.5974], ["N", 0.3387, 0.5106, 0.5972], ["N", 0.5014, 0.8425, 0.5993], ["N", 0.4999, 0.3399, 0.5996], ["N", 0.6653, 0.6744, 0.5992], ["N", 0.8338, 0.0039, 0.599], ["N", 0.6714, 0.1748, 0.6003], ["N", 0.8327, 0.5058, 0.5982], ["N", 0.0031, 0.8379, 0.598], ["N", 0.0022, 0.3414, 0.5993], ["Ga", 0.1658, 0.6673, 0.5561], ["Ga", 0.3333, 0.0003, 0.5561], ["Ga", 0.1673, 0.1663, 0.5553], ["Ga", 0.335, 0.5018, 0.5552], ["Ga", 0.501, 0.8351, 0.5564], ["Ga", 0.5, 0.3343, 0.5566], ["Ga", 0.6657, 0.6678, 0.5563], ["Ga", 0.8328, 0.0001, 0.5565], ["Ga", 0.6675, 0.1678, 0.5569], ["Ga", 0.8331, 0.5001, 0.5559], ["Ga", 0.0012, 0.8341, 0.5556], ["Ga", 0.9993, 0.3342, 0.5562], ["N", 0.0, 0.5, 0.5419], ["N", 0.1667, 0.8333, 0.5419], ["N", 0.0, 0.0, 0.5419], ["N", 0.1667, 0.3333, 0.5419], ["N", 0.3333, 0.6667, 0.5419], ["N", 0.3333, 0.1667, 0.5419], ["N", 0.5, 0.5, 0.5419], ["N", 0.6667, 0.8333, 0.5419], ["N", 0.5, 0.0, 0.5419], ["N", 0.6667, 0.3333, 0.5419], ["N", 0.8333, 0.6667, 0.5419], ["N", 0.8333, 0.1667, 0.5419], ["Ga", 0.0, 0.5, 0.4991], ["Ga", 0.1667, 0.8333, 0.4991], ["Ga", 0.0, 0.0, 0.4991], ["Ga", 0.1667, 0.3333, 0.4991], ["Ga", 0.3333, 0.6667, 0.4991], ["Ga", 0.3333, 0.1667, 0.4991], ["Ga", 0.5, 0.5, 0.4991], ["Ga", 0.6667, 0.8333, 0.4991], ["Ga", 0.5, 0.0, 0.4991], ["Ga", 0.6667, 0.3333, 0.4991], ["Ga", 0.8333, 0.6667, 0.4991], ["Ga", 0.8333, 0.1667, 0.4991], ["N", 0.1667, 0.6667, 0.4852], ["N", 0.3333, 1.0, 0.4852], ["N", 0.1667, 0.1667, 0.4852], ["N", 0.3333, 0.5, 0.4852], ["N", 0.5, 0.8333, 0.4852], ["N", 0.5, 0.3333, 0.4852], ["N", 0.6667, 0.6667, 0.4852], ["N", 0.8333, 1.0, 0.4852], ["N", 0.6667, 0.1667, 0.4852], ["N", 0.8333, 0.5, 0.4852], ["N", 0.0, 0.8333, 0.4852], ["N", 1.0, 0.3333, 0.4852], ["Ga", 0.1667, 0.6667, 0.4424], ["Ga", 0.3333, 1.0, 0.4424], ["Ga", 0.1667, 0.1667, 0.4424], ["Ga", 0.3333, 0.5, 0.4424], ["Ga", 0.5, 0.8333, 0.4424], ["Ga", 0.5, 0.3333, 0.4424], ["Ga", 0.6667, 0.6667, 0.4424], ["Ga", 0.8333, 1.0, 0.4424], ["Ga", 0.6667, 0.1667, 0.4424], ["Ga", 0.8333, 0.5, 0.4424], ["Ga", 0.0, 0.8333, 0.4424], ["Ga", 1.0, 0.3333, 0.4424], ["N", 0.0, 0.5, 0.4285], ["N", 0.1667, 0.8333, 0.4285], ["N", 0.0, 0.0, 0.4285], ["N", 0.1667, 0.3333, 0.4285], ["N", 0.3333, 0.6667, 0.4285], ["N", 0.3333, 0.1667, 0.4285], ["N", 0.5, 0.5, 0.4285], ["N", 0.6667, 0.8333, 0.4285], ["N", 0.5, 0.0, 0.4285], ["N", 0.6667, 0.3333, 0.4285], ["N", 0.8333, 0.6667, 0.4285], ["N", 0.8333, 0.1667, 0.4285], ["Ga", 0.0, 0.5, 0.3857], ["Ga", 0.1667, 0.8333, 0.3857], ["Ga", 0.0, 0.0, 0.3857], ["Ga", 0.1667, 0.3333, 0.3857], ["Ga", 0.3333, 0.6667, 0.3857], ["Ga", 0.3333, 0.1667, 0.3857], ["Ga", 0.5, 0.5, 0.3857], ["Ga", 0.6667, 0.8333, 0.3857], ["Ga", 0.5, 0.0, 0.3857], ["Ga", 0.6667, 0.3333, 0.3857], ["Ga", 0.8333, 0.6667, 0.3857], ["Ga", 0.8333, 0.1667, 0.3857], ["N", 0.1667, 0.6667, 0.3718], ["N", 0.3333, 1.0, 0.3718], ["N", 0.1667, 0.1667, 0.3718], ["N", 0.3333, 0.5, 0.3718], ["N", 0.5, 0.8333, 0.3718], ["N", 0.5, 0.3333, 0.3718], ["N", 0.6667, 0.6667, 0.3718], ["N", 0.8333, 1.0, 0.3718], ["N", 0.6667, 0.1667, 0.3718], ["N", 0.8333, 0.5, 0.3718], ["N", 0.0, 0.8333, 0.3718], ["N", 1.0, 0.3333, 0.3718], ["H", 0.3333, 1.0, 0.3495], ["H", 0.1667, 0.1667, 0.3495], ["H", 0.3333, 0.5, 0.3495], ["H", 0.5, 0.8333, 0.3495], ["H", 0.6667, 0.6667, 0.3495], ["H", 0.6667, 0.1667, 0.3495], ["H", 0.8333, 0.5, 0.3495], ["H", 0.0, 0.8333, 0.3495], ["H", 1.0, 0.3333, 0.3495], ["Ga", 0.9982, 0.4969, 0.0004], ["Ga", 0.1594, 0.8262, 0.0001], ["Ga", 0.9975, 0.9977, 0.0031], ["Ga", 0.1615, 0.3314, 0.0003], ["Ga", 0.3289, 0.6642, 0.9998], ["Ga", 0.3315, 0.1633, 0.9972], ["Ga", 0.4982, 0.5031, 0.9997], ["Ga", 0.667, 0.8322, 0.0012], ["Ga", 0.5, 0.9975, 0.9991], ["Ga", 0.6663, 0.3303, 0.0002], ["Ga", 0.8271, 0.66, 0.0018], ["Ga", 0.8275, 0.164, 0.0024], ["N", 0.1643, 0.6643, 0.0146], ["N", 0.3297, 0.9953, 0.0121], ["N", 0.1674, 0.1657, 0.0135], ["N", 0.329, 0.4981, 0.0138], ["N", 0.4972, 0.8298, 0.0134], ["N", 0.4975, 0.3325, 0.012], ["N", 0.6642, 0.6643, 0.0151], ["N", 0.8318, 0.9993, 0.0152], ["N", 0.6606, 0.1633, 0.015], ["N", 0.832, 0.4967, 0.0144], ["N", 0.9952, 0.8289, 0.0146], ["N", 0.9957, 0.3306, 0.0147], ["Ga", 0.1666, 0.6664, 0.0569], ["Ga", 0.3331, 0.9996, 0.0557], ["Ga", 0.168, 0.1673, 0.0565], ["Ga", 0.333, 0.5001, 0.0565], ["Ga", 0.4994, 0.8329, 0.0564], ["Ga", 0.4995, 0.3332, 0.0557], ["Ga", 0.6662, 0.6662, 0.0572], ["Ga", 0.8329, 0.9998, 0.0575], ["Ga", 0.6655, 0.1662, 0.0571], ["Ga", 0.8334, 0.4993, 0.0569], ["Ga", 0.9996, 0.8323, 0.0572], ["Ga", 0.9999, 0.3334, 0.057], ["N", 0.0, 0.5, 0.0707], ["N", 0.1667, 0.8333, 0.0707], ["N", 0.0, 0.0, 0.0707], ["N", 0.1667, 0.3333, 0.0707], ["N", 0.3333, 0.6667, 0.0707], ["N", 0.3333, 0.1667, 0.0707], ["N", 0.5, 0.5, 0.0707], ["N", 0.6667, 0.8333, 0.0707], ["N", 0.5, 0.0, 0.0707], ["N", 0.6667, 0.3333, 0.0707], ["N", 0.8333, 0.6667, 0.0707], ["N", 0.8333, 0.1667, 0.0707], ["Ga", 0.0, 0.5, 0.1134], ["Ga", 0.1667, 0.8333, 0.1134], ["Ga", 0.0, 0.0, 0.1134], ["Ga", 0.1667, 0.3333, 0.1134], ["Ga", 0.3333, 0.6667, 0.1134], ["Ga", 0.3333, 0.1667, 0.1134], ["Ga", 0.5, 0.5, 0.1134], ["Ga", 0.6667, 0.8333, 0.1134], ["Ga", 0.5, 0.0, 0.1134], ["Ga", 0.6667, 0.3333, 0.1134], ["Ga", 0.8333, 0.6667, 0.1134], ["Ga", 0.8333, 0.1667, 0.1134], ["N", 0.1667, 0.6667, 0.1274], ["N", 0.3333, 1.0, 0.1274], ["N", 0.1667, 0.1667, 0.1274], ["N", 0.3333, 0.5, 0.1274], ["N", 0.5, 0.8333, 0.1274], ["N", 0.5, 0.3333, 0.1274], ["N", 0.6667, 0.6667, 0.1274], ["N", 0.8333, 1.0, 0.1274], ["N", 0.6667, 0.1667, 0.1274], ["N", 0.8333, 0.5, 0.1274], ["N", 0.0, 0.8333, 0.1274], ["N", 1.0, 0.3333, 0.1274], ["Ga", 0.1667, 0.6667, 0.1701], ["Ga", 0.3333, 1.0, 0.1701], ["Ga", 0.1667, 0.1667, 0.1701], ["Ga", 0.3333, 0.5, 0.1701], ["Ga", 0.5, 0.8333, 0.1701], ["Ga", 0.5, 0.3333, 0.1701], ["Ga", 0.6667, 0.6667, 0.1701], ["Ga", 0.8333, 1.0, 0.1701], ["Ga", 0.6667, 0.1667, 0.1701], ["Ga", 0.8333, 0.5, 0.1701], ["Ga", 0.0, 0.8333, 0.1701], ["Ga", 1.0, 0.3333, 0.1701], ["N", 0.0, 0.5, 0.1841], ["N", 0.1667, 0.8333, 0.1841], ["N", 0.0, 0.0, 0.1841], ["N", 0.1667, 0.3333, 0.1841], ["N", 0.3333, 0.6667, 0.1841], ["N", 0.3333, 0.1667, 0.1841], ["N", 0.5, 0.5, 0.1841], ["N", 0.6667, 0.8333, 0.1841], ["N", 0.5, 0.0, 0.1841], ["N", 0.6667, 0.3333, 0.1841], ["N", 0.8333, 0.6667, 0.1841], ["N", 0.8333, 0.1667, 0.1841], ["Ga", 0.0, 0.5, 0.2268], ["Ga", 0.1667, 0.8333, 0.2268], ["Ga", 0.0, 0.0, 0.2268], ["Ga", 0.1667, 0.3333, 0.2268], ["Ga", 0.3333, 0.6667, 0.2268], ["Ga", 0.3333, 0.1667, 0.2268], ["Ga", 0.5, 0.5, 0.2268], ["Ga", 0.6667, 0.8333, 0.2268], ["Ga", 0.5, 0.0, 0.2268], ["Ga", 0.6667, 0.3333, 0.2268], ["Ga", 0.8333, 0.6667, 0.2268], ["Ga", 0.8333, 0.1667, 0.2268], ["N", 0.1667, 0.6667, 0.2408], ["N", 0.3333, 1.0, 0.2408], ["N", 0.1667, 0.1667, 0.2408], ["N", 0.3333, 0.5, 0.2408], ["N", 0.5, 0.8333, 0.2408], ["N", 0.5, 0.3333, 0.2408], ["N", 0.6667, 0.6667, 0.2408], ["N", 0.8333, 1.0, 0.2408], ["N", 0.6667, 0.1667, 0.2408], ["N", 0.8333, 0.5, 0.2408], ["N", 0.0, 0.8333, 0.2408], ["N", 1.0, 0.3333, 0.2408], ["H", 0.3333, 1.0, 0.263], ["H", 0.1667, 0.1667, 0.263], ["H", 0.3333, 0.5, 0.263], ["H", 0.5, 0.8333, 0.263], ["H", 0.6667, 0.6667, 0.263], ["H", 0.6667, 0.1667, 0.263], ["H", 0.8333, 0.5, 0.263], ["H", 0.0, 0.8333, 0.263], ["H", 1.0, 0.3333, 0.263], ["Ti", 0.7497, 0.5561, 0.7413], ["O", 0.8821, 0.8897, 0.6988], ["Y", 0.7345, 0.7177, 0.7967], ["Y", 0.5699, 0.1867, 0.7482], ["O", 0.086, 0.1717, 0.8171], ["O", 0.971, 0.6888, 0.6971], ["Ti", 0.3135, 0.5146, 0.6697], ["Ti", 0.7469, 0.4832, 0.9307], ["Ti", 0.3761, 0.0571, 0.8025], ["O", 0.9004, 0.4483, 0.8061], ["O", 0.0675, 0.4052, 0.853], ["O", 0.5311, 0.004, 0.959], ["O", 0.1771, 0.853, 0.655], ["O", 0.6415, 0.8976, 0.7178], ["O", 0.9526, 0.1859, 0.7196], ["O", 0.9913, 0.9821, 0.9619], ["Y", 0.9956, 0.3092, 0.8071], ["O", 0.8719, 0.6512, 0.7725], ["O", 0.3066, 0.6546, 0.6512], ["O", 0.4971, 0.5442, 0.9606], ["O", 0.0268, 0.0072, 0.651], ["O", 0.857, 0.4512, 0.738], ["O", 0.2127, 0.3453, 0.6477], ["O", 0.6269, 0.5252, 0.9163], ["O", 0.4744, 0.9689, 0.7708], ["O", 0.6368, 0.4952, 0.8144], ["Y", 0.4218, 0.358, 0.7912], ["O", 0.3178, 0.456, 0.8211], ["Ti", 0.9661, 0.8255, 0.9429], ["O", 0.9762, 0.5312, 0.6535], ["O", 0.3625, 0.8814, 0.7], ["Y", 0.158, 0.6703, 0.6866], ["O", 0.2111, 0.9044, 0.8072], ["Y", 0.2321, 0.4485, 0.7348], ["O", 0.8235, 0.9491, 0.7905], ["Y", 0.3174, 0.4691, 0.9303], ["Ti", 0.147, 0.6514, 0.9383], ["O", 0.4896, 0.5219, 0.6551], ["Ti", 0.8319, 0.5509, 0.6709], ["O", 0.372, 0.194, 0.827], ["Y", 0.5396, 0.1461, 0.87], ["O", 0.1614, 0.5376, 0.9062], ["O", 0.1031, 0.9231, 0.9142], ["Ti", 0.2434, 0.1535, 0.7358], ["O", 0.6954, 0.3294, 0.9603], ["Ti", 0.7206, 0.3871, 0.8155], ["O", 0.1979, 0.6539, 0.7339], ["O", 0.109, 0.7417, 0.8577], ["O", 0.2666, 0.2872, 0.7042], ["Ti", 0.3383, 0.0104, 0.6791], ["O", 0.0214, 0.5123, 0.9603], ["O", 0.7866, 0.1695, 0.7683], ["Ti", 0.2496, 0.7938, 0.8335], ["Ti", 0.2574, 0.1016, 0.9209], ["Ti", 0.9263, 0.0184, 0.8293], ["O", 0.3872, 0.6025, 0.7676], ["Ti", 0.8744, 0.2818, 0.7371], ["O", 0.2614, 0.3005, 0.7599], ["Y", 0.909, 0.4089, 0.8836], ["O", 0.107, 0.7847, 0.9603], ["O", 0.8648, 0.2276, 0.9104], ["O", 0.3314, 0.1487, 0.9569], ["O", 0.8587, 0.8185, 0.8354], ["O", 0.7108, 0.7068, 0.7441], ["Ti", 0.0131, 0.8721, 0.679], ["Y", 0.8564, 0.9677, 0.7418], ["Y", 0.4268, 0.7965, 0.7377], ["O", 0.5936, 0.4072, 0.756], ["O", 0.0456, 0.3961, 0.7628], ["Y", 0.644, 0.0005, 0.8023], ["O", 0.1483, 0.329, 0.9604], ["Y", 0.0555, 0.1946, 0.6774], ["O", 0.0291, 0.036, 0.8653], ["O", 0.3623, 0.1423, 0.7681], ["O", 0.8116, 0.6496, 0.9605], ["Y", 0.2319, 0.2284, 0.8572], ["O", 0.3642, 0.1512, 0.8882], ["O", 0.442, 0.9763, 0.8349], ["O", 0.3416, 0.6956, 0.8502], ["O", 0.8169, 0.1548, 0.9623], ["O", 0.7259, 0.3352, 0.8531], ["O", 0.1691, 0.9931, 0.699], ["O", 0.5036, 0.7168, 0.9169], ["O", 0.6544, 0.8514, 0.6552], ["Y", 0.9853, 0.1564, 0.9351], ["O", 0.3224, 0.4406, 0.8816], ["Y", 0.6662, 0.0369, 0.6796], ["O", 0.8257, 0.1112, 0.8333], ["Ti", 0.3723, 0.6299, 0.8062], ["O", 0.4173, 0.6066, 0.7043], ["O", 0.1895, 0.2175, 0.9135], ["Y", 0.4825, 0.3404, 0.6813], ["O", 0.6008, 0.2126, 0.8003], ["O", 0.6843, 0.8312, 0.9615], ["O", 0.6777, 0.3845, 0.6536], ["O", 0.9178, 0.5871, 0.9106], ["O", 0.5842, 0.0322, 0.906], ["Ti", 0.7018, 0.1793, 0.9345], ["Ti", 0.2367, 0.5299, 0.8685], ["O", 0.2187, 0.6661, 0.8026], ["Y", 0.0371, 0.5974, 0.7683], ["O", 0.689, 0.5283, 0.7], ["Ti", 0.6416, 0.6968, 0.935], ["O", 0.428, 0.1564, 0.7097], ["O", 0.5565, 0.7682, 0.809], ["O", 0.837, 0.6967, 0.6514], ["O", 0.3028, 0.8287, 0.917], ["O", 0.3531, 0.1637, 0.6531], ["O", 0.7133, 0.2008, 0.7135], ["O", 0.0768, 0.0356, 0.7472], ["O", 0.8303, 0.8013, 0.9151], ["O", 0.6931, 0.3134, 0.9084], ["Ti", 0.4666, 0.8675, 0.9281], ["O", 0.1469, 0.4528, 0.6905], ["Y", 0.6498, 0.7196, 0.6918], ["Y", 0.9671, 0.8156, 0.8741], ["O", 0.8609, 0.1672, 0.6545], ["O", 0.3072, 0.6722, 0.9586], ["O", 0.4942, 0.0274, 0.6536]]}, "structure_after_r2scan": {"lattice_angstrom": [[9.567, 5.524, 0.0], [-9.567, 5.524, 0.0], [0.0, 0.0, 45.804]], "sites_fractional": [["Ga", 0.9993, 0.5035, 0.6132], ["Ga", 0.1702, 0.8371, 0.6135], ["Ga", 0.0029, 0.0007, 0.6114], ["Ga", 0.1734, 0.3372, 0.6087], ["Ga", 0.3341, 0.671, 0.6109], ["Ga", 0.3339, 0.1665, 0.6133], ["Ga", 0.5013, 0.5044, 0.6134], ["Ga", 0.6674, 0.8374, 0.6151], ["Ga", 0.5009, 0.006, 0.6135], ["Ga", 0.6689, 0.3383, 0.6134], ["Ga", 0.8345, 0.672, 0.6102], ["Ga", 0.8406, 0.1691, 0.6144], ["N", 0.1658, 0.6692, 0.5988], ["N", 0.3345, 0.0014, 0.5984], ["N", 0.1695, 0.1668, 0.5974], ["N", 0.3394, 0.5075, 0.5972], ["N", 0.5019, 0.8389, 0.5993], ["N", 0.5006, 0.3367, 0.5994], ["N", 0.6663, 0.6709, 0.5991], ["N", 0.8349, 0.0005, 0.5989], ["N", 0.6724, 0.1719, 0.6001], ["N", 0.8341, 0.5035, 0.5981], ["N", 0.0042, 0.8349, 0.598], ["N", 0.0031, 0.3383, 0.5992], ["Ga", 0.1661, 0.6671, 0.5561], ["Ga", 0.3335, 0.0, 0.5561], ["Ga", 0.1674, 0.1659, 0.5554], ["Ga", 0.3351, 0.5016, 0.5552], ["Ga", 0.501, 0.8347, 0.5565], ["Ga", 0.4999, 0.3338, 0.5566], ["Ga", 0.6659, 0.6675, 0.5563], ["Ga", 0.833, 0.9998, 0.5565], ["Ga", 0.6676, 0.1674, 0.5569], ["Ga", 0.8333, 0.5, 0.5558], ["Ga", 0.0013, 0.8338, 0.5557], ["Ga", 0.9994, 0.3338, 0.5562], ["N", 0.0, 0.5, 0.5419], ["N", 0.1667, 0.8333, 0.5419], ["N", 0.0, 0.0, 0.5419], ["N", 0.1667, 0.3333, 0.5419], ["N", 0.3333, 0.6667, 0.5419], ["N", 0.3333, 0.1667, 0.5419], ["N", 0.5, 0.5, 0.5419], ["N", 0.6667, 0.8333, 0.5419], ["N", 0.5, 0.0, 0.5419], ["N", 0.6667, 0.3333, 0.5419], ["N", 0.8333, 0.6667, 0.5419], ["N", 0.8333, 0.1667, 0.5419], ["Ga", 0.0, 0.5, 0.4991], ["Ga", 0.1667, 0.8333, 0.4991], ["Ga", 0.0, 0.0, 0.4991], ["Ga", 0.1667, 0.3333, 0.4991], ["Ga", 0.3333, 0.6667, 0.4991], ["Ga", 0.3333, 0.1667, 0.4991], ["Ga", 0.5, 0.5, 0.4991], ["Ga", 0.6667, 0.8333, 0.4991], ["Ga", 0.5, 0.0, 0.4991], ["Ga", 0.6667, 0.3333, 0.4991], ["Ga", 0.8333, 0.6667, 0.4991], ["Ga", 0.8333, 0.1667, 0.4991], ["N", 0.1667, 0.6667, 0.4852], ["N", 0.3333, 1.0, 0.4852], ["N", 0.1667, 0.1667, 0.4852], ["N", 0.3333, 0.5, 0.4852], ["N", 0.5, 0.8333, 0.4852], ["N", 0.5, 0.3333, 0.4852], ["N", 0.6667, 0.6667, 0.4852], ["N", 0.8333, 1.0, 0.4852], ["N", 0.6667, 0.1667, 0.4852], ["N", 0.8333, 0.5, 0.4852], ["N", 0.0, 0.8333, 0.4852], ["N", 1.0, 0.3333, 0.4852], ["Ga", 0.1667, 0.6667, 0.4424], ["Ga", 0.3333, 1.0, 0.4424], ["Ga", 0.1667, 0.1667, 0.4424], ["Ga", 0.3333, 0.5, 0.4424], ["Ga", 0.5, 0.8333, 0.4424], ["Ga", 0.5, 0.3333, 0.4424], ["Ga", 0.6667, 0.6667, 0.4424], ["Ga", 0.8333, 1.0, 0.4424], ["Ga", 0.6667, 0.1667, 0.4424], ["Ga", 0.8333, 0.5, 0.4424], ["Ga", 0.0, 0.8333, 0.4424], ["Ga", 1.0, 0.3333, 0.4424], ["N", 0.0, 0.5, 0.4285], ["N", 0.1667, 0.8333, 0.4285], ["N", 0.0, 0.0, 0.4285], ["N", 0.1667, 0.3333, 0.4285], ["N", 0.3333, 0.6667, 0.4285], ["N", 0.3333, 0.1667, 0.4285], ["N", 0.5, 0.5, 0.4285], ["N", 0.6667, 0.8333, 0.4285], ["N", 0.5, 0.0, 0.4285], ["N", 0.6667, 0.3333, 0.4285], ["N", 0.8333, 0.6667, 0.4285], ["N", 0.8333, 0.1667, 0.4285], ["Ga", 0.0, 0.5, 0.3857], ["Ga", 0.1667, 0.8333, 0.3857], ["Ga", 0.0, 0.0, 0.3857], ["Ga", 0.1667, 0.3333, 0.3857], ["Ga", 0.3333, 0.6667, 0.3857], ["Ga", 0.3333, 0.1667, 0.3857], ["Ga", 0.5, 0.5, 0.3857], ["Ga", 0.6667, 0.8333, 0.3857], ["Ga", 0.5, 0.0, 0.3857], ["Ga", 0.6667, 0.3333, 0.3857], ["Ga", 0.8333, 0.6667, 0.3857], ["Ga", 0.8333, 0.1667, 0.3857], ["N", 0.1667, 0.6667, 0.3718], ["N", 0.3333, 1.0, 0.3718], ["N", 0.1667, 0.1667, 0.3718], ["N", 0.3333, 0.5, 0.3718], ["N", 0.5, 0.8333, 0.3718], ["N", 0.5, 0.3333, 0.3718], ["N", 0.6667, 0.6667, 0.3718], ["N", 0.8333, 1.0, 0.3718], ["N", 0.6667, 0.1667, 0.3718], ["N", 0.8333, 0.5, 0.3718], ["N", 0.0, 0.8333, 0.3718], ["N", 1.0, 0.3333, 0.3718], ["H", 0.3333, 1.0, 0.3495], ["H", 0.1667, 0.1667, 0.3495], ["H", 0.3333, 0.5, 0.3495], ["H", 0.5, 0.8333, 0.3495], ["H", 0.6667, 0.6667, 0.3495], ["H", 0.6667, 0.1667, 0.3495], ["H", 0.8333, 0.5, 0.3495], ["H", 0.0, 0.8333, 0.3495], ["H", 1.0, 0.3333, 0.3495], ["Ga", 0.9991, 0.4967, 0.9998], ["Ga", 0.1604, 0.8254, 0.9999], ["Ga", 0.9986, 0.9972, 0.0026], ["Ga", 0.1627, 0.331, 0.0002], ["Ga", 0.3303, 0.6637, 0.0002], ["Ga", 0.3319, 0.1629, 0.9973], ["Ga", 0.4994, 0.503, 0.9995], ["Ga", 0.6678, 0.832, 0.0006], ["Ga", 0.5007, 0.9972, 0.9986], ["Ga", 0.6672, 0.3297, 0.9996], ["Ga", 0.8278, 0.6593, 0.0012], ["Ga", 0.8279, 0.1637, 0.0019], ["N", 0.1651, 0.6636, 0.0146], ["N", 0.3307, 0.9949, 0.012], ["N", 0.1677, 0.165, 0.0136], ["N", 0.3302, 0.4976, 0.0139], ["N", 0.4987, 0.8302, 0.0134], ["N", 0.4987, 0.3323, 0.0119], ["N", 0.6657, 0.6648, 0.0149], ["N", 0.8329, 0.999, 0.0149], ["N", 0.6612, 0.1629, 0.0147], ["N", 0.8328, 0.4962, 0.0141], ["N", 0.9961, 0.8284, 0.0144], ["N", 0.9965, 0.3304, 0.0144], ["Ga", 0.1665, 0.6663, 0.0568], ["Ga", 0.3333, 0.9995, 0.0556], ["Ga", 0.1678, 0.1671, 0.0564], ["Ga", 0.333, 0.4999, 0.0565], ["Ga", 0.4997, 0.8332, 0.0563], ["Ga", 0.4997, 0.3332, 0.0556], ["Ga", 0.6665, 0.6664, 0.057], ["Ga", 0.833, 0.9998, 0.0572], ["Ga", 0.6655, 0.1662, 0.0569], ["Ga", 0.8335, 0.4993, 0.0567], ["Ga", 0.9996, 0.8323, 0.057], ["Ga", 0.9999, 0.3335, 0.0568], ["N", 0.0, 0.5, 0.0707], ["N", 0.1667, 0.8333, 0.0707], ["N", 0.0, 0.0, 0.0707], ["N", 0.1667, 0.3333, 0.0707], ["N", 0.3333, 0.6667, 0.0707], ["N", 0.3333, 0.1667, 0.0707], ["N", 0.5, 0.5, 0.0707], ["N", 0.6667, 0.8333, 0.0707], ["N", 0.5, 0.0, 0.0707], ["N", 0.6667, 0.3333, 0.0707], ["N", 0.8333, 0.6667, 0.0707], ["N", 0.8333, 0.1667, 0.0707], ["Ga", 0.0, 0.5, 0.1134], ["Ga", 0.1667, 0.8333, 0.1134], ["Ga", 0.0, 0.0, 0.1134], ["Ga", 0.1667, 0.3333, 0.1134], ["Ga", 0.3333, 0.6667, 0.1134], ["Ga", 0.3333, 0.1667, 0.1134], ["Ga", 0.5, 0.5, 0.1134], ["Ga", 0.6667, 0.8333, 0.1134], ["Ga", 0.5, 0.0, 0.1134], ["Ga", 0.6667, 0.3333, 0.1134], ["Ga", 0.8333, 0.6667, 0.1134], ["Ga", 0.8333, 0.1667, 0.1134], ["N", 0.1667, 0.6667, 0.1274], ["N", 0.3333, 1.0, 0.1274], ["N", 0.1667, 0.1667, 0.1274], ["N", 0.3333, 0.5, 0.1274], ["N", 0.5, 0.8333, 0.1274], ["N", 0.5, 0.3333, 0.1274], ["N", 0.6667, 0.6667, 0.1274], ["N", 0.8333, 1.0, 0.1274], ["N", 0.6667, 0.1667, 0.1274], ["N", 0.8333, 0.5, 0.1274], ["N", 0.0, 0.8333, 0.1274], ["N", 1.0, 0.3333, 0.1274], ["Ga", 0.1667, 0.6667, 0.1701], ["Ga", 0.3333, 1.0, 0.1701], ["Ga", 0.1667, 0.1667, 0.1701], ["Ga", 0.3333, 0.5, 0.1701], ["Ga", 0.5, 0.8333, 0.1701], ["Ga", 0.5, 0.3333, 0.1701], ["Ga", 0.6667, 0.6667, 0.1701], ["Ga", 0.8333, 1.0, 0.1701], ["Ga", 0.6667, 0.1667, 0.1701], ["Ga", 0.8333, 0.5, 0.1701], ["Ga", 0.0, 0.8333, 0.1701], ["Ga", 1.0, 0.3333, 0.1701], ["N", 0.0, 0.5, 0.1841], ["N", 0.1667, 0.8333, 0.1841], ["N", 0.0, 0.0, 0.1841], ["N", 0.1667, 0.3333, 0.1841], ["N", 0.3333, 0.6667, 0.1841], ["N", 0.3333, 0.1667, 0.1841], ["N", 0.5, 0.5, 0.1841], ["N", 0.6667, 0.8333, 0.1841], ["N", 0.5, 0.0, 0.1841], ["N", 0.6667, 0.3333, 0.1841], ["N", 0.8333, 0.6667, 0.1841], ["N", 0.8333, 0.1667, 0.1841], ["Ga", 0.0, 0.5, 0.2268], ["Ga", 0.1667, 0.8333, 0.2268], ["Ga", 0.0, 0.0, 0.2268], ["Ga", 0.1667, 0.3333, 0.2268], ["Ga", 0.3333, 0.6667, 0.2268], ["Ga", 0.3333, 0.1667, 0.2268], ["Ga", 0.5, 0.5, 0.2268], ["Ga", 0.6667, 0.8333, 0.2268], ["Ga", 0.5, 0.0, 0.2268], ["Ga", 0.6667, 0.3333, 0.2268], ["Ga", 0.8333, 0.6667, 0.2268], ["Ga", 0.8333, 0.1667, 0.2268], ["N", 0.1667, 0.6667, 0.2408], ["N", 0.3333, 1.0, 0.2408], ["N", 0.1667, 0.1667, 0.2408], ["N", 0.3333, 0.5, 0.2408], ["N", 0.5, 0.8333, 0.2408], ["N", 0.5, 0.3333, 0.2408], ["N", 0.6667, 0.6667, 0.2408], ["N", 0.8333, 1.0, 0.2408], ["N", 0.6667, 0.1667, 0.2408], ["N", 0.8333, 0.5, 0.2408], ["N", 0.0, 0.8333, 0.2408], ["N", 1.0, 0.3333, 0.2408], ["H", 0.3333, 1.0, 0.263], ["H", 0.1667, 0.1667, 0.263], ["H", 0.3333, 0.5, 0.263], ["H", 0.5, 0.8333, 0.263], ["H", 0.6667, 0.6667, 0.263], ["H", 0.6667, 0.1667, 0.263], ["H", 0.8333, 0.5, 0.263], ["H", 0.0, 0.8333, 0.263], ["H", 1.0, 0.3333, 0.263], ["Ti", 0.7541, 0.5435, 0.7412], ["O", 0.8848, 0.8786, 0.6987], ["Y", 0.7407, 0.7036, 0.7965], ["Y", 0.5725, 0.1747, 0.7482], ["O", 0.0964, 0.1612, 0.8164], ["O", 0.974, 0.6798, 0.6967], ["Ti", 0.3159, 0.5057, 0.6698], ["Ti", 0.7469, 0.4786, 0.9295], ["Ti", 0.38, 0.035, 0.8017], ["O", 0.9075, 0.4343, 0.806], ["O", 0.0726, 0.3944, 0.8531], ["O", 0.5308, 0.0032, 0.9585], ["O", 0.1811, 0.8451, 0.6547], ["O", 0.6451, 0.8851, 0.7176], ["O", 0.9478, 0.1702, 0.7183], ["O", 0.9947, 0.9814, 0.9614], ["Y", 0.0009, 0.2941, 0.8067], ["O", 0.8766, 0.6367, 0.7726], ["O", 0.3075, 0.6452, 0.6512], ["O", 0.5011, 0.5421, 0.9604], ["O", 0.0297, 0.0, 0.6509], ["O", 0.8633, 0.4392, 0.7376], ["O", 0.2132, 0.3381, 0.6474], ["O", 0.6278, 0.5239, 0.9157], ["O", 0.4791, 0.9574, 0.7718], ["O", 0.6428, 0.4805, 0.8141], ["Y", 0.4288, 0.3374, 0.7922], ["O", 0.3316, 0.4414, 0.82], ["Ti", 0.969, 0.8235, 0.9427], ["O", 0.9785, 0.5226, 0.6533], ["O", 0.3659, 0.8721, 0.6999], ["Y", 0.1613, 0.6609, 0.6868], ["O", 0.2142, 0.8832, 0.8064], ["Y", 0.241, 0.4411, 0.735], ["O", 0.8314, 0.9348, 0.7903], ["Y", 0.3222, 0.4627, 0.9303], ["Ti", 0.156, 0.6499, 0.9388], ["O", 0.4915, 0.5134, 0.6548], ["Ti", 0.8352, 0.5422, 0.6708], ["O", 0.3801, 0.1735, 0.8287], ["Y", 0.5323, 0.1366, 0.8677], ["O", 0.1654, 0.5316, 0.907], ["O", 0.1056, 0.9138, 0.914], ["Ti", 0.2508, 0.1458, 0.7349], ["O", 0.6961, 0.3277, 0.9598], ["Ti", 0.7274, 0.3742, 0.8149], ["O", 0.2024, 0.6439, 0.7339], ["O", 0.1085, 0.7184, 0.8574], ["O", 0.2688, 0.2774, 0.7034], ["Ti", 0.3417, 0.001, 0.6788], ["O", 0.0223, 0.51, 0.9598], ["O", 0.7945, 0.1543, 0.7689], ["Ti", 0.2516, 0.7742, 0.8332], ["Ti", 0.2542, 0.0958, 0.9212], ["Ti", 0.9374, 0.0045, 0.8285], ["O", 0.3925, 0.5985, 0.7673], ["Ti", 0.8779, 0.2685, 0.7374], ["O", 0.2821, 0.2976, 0.7587], ["Y", 0.9105, 0.4036, 0.8825], ["O", 0.1118, 0.7826, 0.9602], ["O", 0.8651, 0.2255, 0.91], ["O", 0.3289, 0.1489, 0.9571], ["O", 0.8657, 0.8039, 0.8351], ["O", 0.7162, 0.694, 0.7441], ["Ti", 0.0166, 0.8637, 0.6788], ["Y", 0.8587, 0.9569, 0.7416], ["Y", 0.4312, 0.7865, 0.7376], ["O", 0.5999, 0.3933, 0.7562], ["O", 0.0511, 0.3816, 0.7624], ["Y", 0.6521, 0.9854, 0.803], ["O", 0.1527, 0.3265, 0.9602], ["Y", 0.0574, 0.187, 0.6771], ["O", 0.0421, 0.0203, 0.8638], ["O", 0.3628, 0.124, 0.7684], ["O", 0.8148, 0.6485, 0.9601], ["Y", 0.2378, 0.2187, 0.8572], ["O", 0.3653, 0.1454, 0.8894], ["O", 0.4457, 0.9584, 0.8345], ["O", 0.3475, 0.6812, 0.8498], ["O", 0.8169, 0.1535, 0.9619], ["O", 0.7288, 0.3185, 0.8525], ["O", 0.1738, 0.9824, 0.6988], ["O", 0.5076, 0.7144, 0.9163], ["O", 0.6572, 0.8425, 0.6549], ["Y", 0.9854, 0.1563, 0.9352], ["O", 0.3255, 0.433, 0.8819], ["Y", 0.6712, 0.0274, 0.6798], ["O", 0.8368, 0.0962, 0.8331], ["Ti", 0.3802, 0.6153, 0.8064], ["O", 0.4216, 0.5977, 0.7042], ["O", 0.1828, 0.2071, 0.9123], ["Y", 0.4862, 0.3322, 0.681], ["O", 0.6058, 0.2013, 0.7999], ["O", 0.6834, 0.8307, 0.961], ["O", 0.6802, 0.3787, 0.6531], ["O", 0.914, 0.5821, 0.9084], ["O", 0.5851, 0.0293, 0.9055], ["Ti", 0.702, 0.1783, 0.9338], ["Ti", 0.2376, 0.5211, 0.8696], ["O", 0.2207, 0.6462, 0.8028], ["Y", 0.0426, 0.5845, 0.7684], ["O", 0.692, 0.5179, 0.6999], ["Ti", 0.6458, 0.6953, 0.9345], ["O", 0.4312, 0.149, 0.7096], ["O", 0.5642, 0.7549, 0.8092], ["O", 0.8403, 0.6887, 0.6513], ["O", 0.3068, 0.8197, 0.9166], ["O", 0.3569, 0.1557, 0.6528], ["O", 0.7137, 0.1868, 0.7143], ["O", 0.082, 0.035, 0.7462], ["O", 0.8336, 0.7999, 0.9151], ["O", 0.6934, 0.3113, 0.9076], ["Ti", 0.4734, 0.8662, 0.9278], ["O", 0.1506, 0.4441, 0.6909], ["Y", 0.6535, 0.7093, 0.6914], ["Y", 0.9697, 0.7986, 0.874], ["O", 0.863, 0.1599, 0.654], ["O", 0.3111, 0.6678, 0.9591], ["O", 0.4992, 0.0196, 0.6538]]}, "definitions": "The barrier for holes is the channel's valence edge less the insulator's, and that for electrons is the insulator's conduction edge less the channel's. By our own rule, the glass's valence edge passes over one filled level for every 20 anions, which in oxides usually puts it 0.2 to 0.7 eV under the highest, and with nitrogen can put it further. Its conduction edge passes over up to as many empty levels that are spread over fewer than ten atoms.", "run_times": ["r²SCAN and HSE06 on the channel's crystal (4 atoms): 11 s on 16 vCPUs (Intel Xeon).", "melt, quench and vibrations of the glass with PET-MAD, 6 runs (99 atoms): 2,020 to 2,360 s each on 4 vCPUs (AMD EPYC).", "r²SCAN relaxation of the glass in the DFT code, 6 runs (99 atoms): 101 to 805 s each on 16 vCPUs (AMD EPYC, Intel Xeon).", "levels of the glass in the DFT code, once with HSE06 and twice with dielectric-dependent PBE0, 6 runs (99 atoms): 215 to 1,195 s each on 16 vCPUs (AMD EPYC, Intel Xeon).", "melt and quench of the insulator on the channel with PET-MAD, 10 runs (287 atoms): 691 to 1,631 s each on 16 vCPUs (AMD EPYC, Intel Xeon).", "r²SCAN relaxation of the stack in the DFT code, 10 runs (377 atoms): 365 to 616 s each on 16 vCPUs (AMD EPYC, Intel Xeon)."]}